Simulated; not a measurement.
{"formula": "C8H14AgNO5S", "space_group": "P-1", "property": "effective masses", "method": {"name": "r²SCAN+rVV10 without spin–orbit coupling or phonons, as the bare bands' conductivity masses, averaged over each edge's carriers at 300 K", "program": "The DFT code and BoltzTraP2 26.3.1", "known_error": "We have no test on crystals of molecules or on bands as narrow as its electrons', whose masses depend strongly on the functional, and whose real carriers often hop as small polarons."}, "notes": ["A carrier's mass is the harmonic mean over directions.", "The distance to the next band is the least at one k-point, among the states within 0.1 eV of the edge.", "A density-of-states mass gives the effective density of states at 300 K, and can lie under the conductivity mass where a band isn't parabolic.", "Coordinates of k are in the reciprocal axes of the conventional cell.", "The remaining notes are on the crystal's structure and ground state.", "r²SCAN+rVV10 puts Cu's and Ag's filled d levels too high, so such a compound's gap is typically 0.6 to 1.1 eV too narrow, and can close."], "caution": "Some of these results are doubtful; see the notes after them.", "values": {"electron_mass_mₑ": 7.3, "electron_masses_by_direction_mₑ": {"at 18° from [111]": 4.6, "at 15° from [10−1]": 7.6, "at 24° from the normal to the ac plane": 16}, "electron_density_of_states_mass_mₑ": 6.5, "effective_density_of_conduction_states_at_300_K_per_cm3": 4.2e+20, "conduction_bottom_at": "Γ", "distance_to_the_next_conduction_band_eV": 0.03, "hole_mass_mₑ": 2.7, "hole_masses_by_direction_mₑ": {"at 4° from [011]": 1.4, "at 24° from the normal to the ac plane": 3.0, "along a": 27}, "hole_density_of_states_mass_mₑ": 3.8, "effective_density_of_valence_states_at_300_K_per_cm3": 1.8e+20, "valence_top_at": "zone-boundary point k = (0.5, 0.5, 0.5)", "distance_to_the_next_valence_band_eV": 0.25}, "structure": {"cell": {"a": 6.277, "b": 7.486, "c": 11.853, "alpha": 75.02, "beta": 90.34, "gamma": 88.11}, "sites": [["Ag", "2i", 0.0982, 0.0057, 0.1185], ["C", "2i", 0.0499, 0.2793, 0.2766], ["C", "2i", 0.0982, 0.7135, 0.5], ["C", "2i", 0.1092, 0.2171, 0.4869], ["C", "2i", 0.1539, 0.6475, 0.7102], ["C", "2i", 0.179, 0.7112, 0.382], ["C", "2i", 0.1786, 0.2145, 0.3763], ["C", "2i", 0.2254, 0.6466, 0.5991], ["C", "2i", 0.2529, 0.1468, 0.5912], ["O", "2i", 0.1936, 0.4664, 0.9276], ["O", "2i", 0.1532, 0.7322, 0.0876], ["O", "2i", 0.2906, 0.0663, 0.9105], ["O", "2i", 0.425, 0.725, 0.8552], ["O", "2i", 0.4835, 0.4373, 0.7976], ["N", "2i", 0.1278, 0.2655, 0.1676], ["H", "2i", 0.0721, 0.6397, 0.3366], ["H", "2i", 0.0556, 0.3597, 0.0995], ["H", "2i", 0.0283, 0.656, 0.0942], ["H", "2i", 0.1906, 0.8528, 0.3259], ["H", "2i", 0.1841, 0.0301, 0.6542], ["H", "2i", 0.2769, 0.2535, 0.6377], ["H", "2i", 0.2897, 0.2795, 0.1618], ["H", "2i", 0.3625, 0.9564, 0.8978], ["H", "2i", 0.2756, 0.6553, 0.1251], ["H", "2i", 0.3363, 0.6438, 0.3869], ["H", "2i", 0.3381, 0.1609, 0.3656], ["H", "2i", 0.3844, 0.5903, 0.5911], ["H", "2i", 0.4085, 0.1015, 0.5662], ["H", "2i", 0.37, 0.1731, 0.8713], ["S", "2i", 0.3272, 0.5633, 0.8315]], "relaxed_in": "r²SCAN+rVV10", "starting_structure": "a measured one from the Crystallography Open Database"}, "ground_state": {"method": "r²SCAN+rVV10", "program": "dft", "energy_above_hull_meV_per_atom": 157, "magnetic_order": "none"}, "notes_on_the_results": {"notes": ["HSE06 puts the conduction bottom at zone-boundary point k = (0.5, 0, −0.5), so the electrons' masses may differ from these.", "The remaining notes are on the crystal's structure and ground state.", "The crystal's relaxation moved far from the starting structure.", "Its volume ends 9% smaller than in the measured structure from which it began. The calculation leaves out thermal and zero-point expansion."]}, "run_times": {"this_property": ["r²SCAN+rVV10 single point with band energies, 5 runs (60 atoms, 18 k-points): from 32 s (bands at 55 k-points) to 90 s (bands at 320 k-points) on 16 vCPUs (Intel Xeon), summing to 5.6 min.", "BoltzTraP2, band interpolation and Boltzmann transport (60 atoms, 6 bands, 587 irreducible k-points): 5 s on 4 vCPUs (Intel Xeon).", "Together these used 89 vCPU-minutes."]}}